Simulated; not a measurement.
{"conductor": "Mo (bcc)", "grain_boundary": "asymmetric 52.2° boundary (3 -4 0)/(2 -11 10) (Σ75)", "guest": "H", "series": ["One H atom in each repeat of the asymmetric 52.2° boundary (3 -4 0)/(2 -11 10) (Σ75) of Mo (bcc)"], "method_of_the_energies": "Plane-wave PAW DFT in our DFT code, at 0 K, without vibrations or spin–orbit coupling. The periodic cell has 296 atoms, and two boundaries about 16 Å apart, which an inversion makes alike. r²SCAN relaxed its atoms (to 0.015 eV/Å, on a coarser mesh, and without the program's test for saddles) and its third vector. The energies are single points on a mesh of 14 k-points in the whole zone, in a single layer along the normal, with a Gaussian smearing of 0.15 eV extrapolated to none, and with the search for lower electronic states on. Those in PBEsol and RPBE are on r²SCAN's structures, scaled evenly to each method's own bulk volume. The plane waves fade out smoothly around 540 eV in r²SCAN, 510 eV in PBEsol and 510 eV in RPBE. The segregation energy is the cost of moving the guest to the boundary from the perfect crystal, so a negative one favours the boundary. In the perfect crystal the guest has the lowest of 2 forms that r²SCAN relaxed, in holes that a learned potential proposed or in an atom's place. That cell is fixed, and has 144 sites and 64 k-points. Any of the host's atoms that are gained or lost count at the bulk's energy. The clean boundary has the same cutoffs and k-points.", "method_of_the_resistance": "Landauer transmission at zero bias between two semi-infinite perfect crystals, from plane-wave PAW DFT in our DFT code, in r²SCAN, PBEsol and LAK (the meta-GGA of Lebeda, Aschebrock and Kümmel), all on one structure. The junction's potential comes from a slab of 437 atoms, with about 15 Å or more of each crystal, k-points that span 38 Å or more, a Gaussian smearing of 0.1 eV and no search for lower electronic states. Each crystal's potential comes from a bulk run of its own. The plane waves fade out smoothly around 540 eV in r²SCAN, 510 eV in PBEsol and 570 eV in LAK. The conductance per area, G, is averaged over the electrons' energies at 300 K, with the atoms at rest, and is summed over 32 inequivalent k-points in r²SCAN, on a fixed mesh of 10×6. With G₁ and G₂ the perfect crystals' ballistic conductances, the specific resistance is 1/G − (1/G₁ + 1/G₂)/2, a formula that takes the arriving electrons' directions to be randomised. 1 fΩ m² is 10⁻¹⁵ Ω m². The junction is one boundary of the periodic cell, cut midway to the next on each side, and not relaxed again. The program's second, refined self-consistent run was left out.", "structure_found_by": "The clean boundary is the lowest that r²SCAN relaxed after a search on learned potentials. The learned potential PET-MAD relaxed one H atom in each of 250 of the boundary's holes, which gave 210 unlike sites that lie within 4 Å of its plane and beside a disturbed atom. This series takes that potential's three lowest, and others spread evenly over its ranks. This one was number 2 from the lowest, and r²SCAN relaxed it, with no annealing. The guests repeat with the cell.", "tests": "For three lone O and C atoms at such boundaries in Ru and Cu, finer meshes at the boundary changed the segregation energy by at most 0.025 eV (2.5%). A finer sum over k-points, with 15 Å of each crystal in place of 11, changed the added resistance by at most 3% of itself. Thicker grains weren't tested with a guest. Without one, grains about 1.7 times as thick changed the resistance by 7% in MoSi2, by 4% in Cu and by under 2% in seven other conductors. On 15 ordered grain boundaries in 11 conductors, 25 Å of each crystal in the slab changed the resistance by at most 0.5%. As a second code, SIESTA with TBtrans repeated 21 of our smaller general boundaries and faults in PBEsol, on the same structures and by the same formula. Of those, 9 had guests, and all were drawn at random. Our DFT code's whole resistance differed from SIESTA's by a median 0.9%, and by at most 19%.", "lab_check": "We found no usable measurement of what a known amount of an impurity adds to a boundary's resistance. On elemental metals' clean boundaries this method missed its lab check, as in earlier studies, since real polycrystals resisted up to several times as much. These energies haven't been compared with measurements.", "geometry": {"chosen": "At random, from the boundaries with unlike planes on the two sides that fit a small periodic cell, are turned by over 15° and lie over 10° from a symmetric one, leaving out those near Σ3 to Σ11. It stands for a general boundary, but isn't a draw from a real film's.", "lower grain": {"plane": "(3 -4 0)", "along_x": "[0 0 -1]"}, "upper grain": {"plane": "(2 -11 10)", "along_x": "[-1 -2 -2]"}, "disorientation_deg": 52.2, "that_smallest_equivalent_rotation's_axis_from_the_boundary's_normal_deg": 90, "sigma": 75, "largest_strain_of_either_grain_in_the_plane_percent": 0.0, "r²SCAN_lattice_constants_A": [3.151, 3.151, 3.151]}, "guests_per_nm2": 0.67, "segregation_energy_eV": {"r²SCAN": -0.92, "PBEsol": -0.96, "RPBE": -0.87}, "resistance": {"r²SCAN": {"specific_resistance_fOhm_m2": 0.955, "conductance_per_fOhm_m2": 0.5542, "perfect_crystal's_ballistic_conductance_per_fOhm_m2": {"lower grain": 1.19, "upper grain": 1.17}, "percent_of_channels_reflected": {"lower grain": 53.3, "upper grain": 52.6}, "percent_that_must_reflect_for_want_of_a_channel_at_the_same_wavevector_of_this_cell": {"lower grain": 6.0, "upper grain": 4.0}, "change_in_the_resistance_on_every_other_k_point_percent": -0.2}, "PBEsol": {"specific_resistance_fOhm_m2": 0.916, "conductance_per_fOhm_m2": 0.5751, "perfect_crystal's_ballistic_conductance_per_fOhm_m2": {"lower grain": 1.22, "upper grain": 1.21}, "percent_of_channels_reflected": {"lower grain": 53.0, "upper grain": 52.3}, "percent_that_must_reflect_for_want_of_a_channel_at_the_same_wavevector_of_this_cell": {"lower grain": 5.0, "upper grain": 4.0}, "change_in_the_resistance_on_every_other_k_point_percent": 0.1}, "LAK": {"specific_resistance_fOhm_m2": 1.01, "conductance_per_fOhm_m2": 0.5289, "perfect_crystal's_ballistic_conductance_per_fOhm_m2": {"lower grain": 1.15, "upper grain": 1.13}, "percent_of_channels_reflected": {"lower grain": 53.8, "upper grain": 53.1}, "percent_that_must_reflect_for_want_of_a_channel_at_the_same_wavevector_of_this_cell": {"lower grain": 6.0, "upper grain": 4.0}, "change_in_the_resistance_on_every_other_k_point_percent": -0.1}}, "its_range_across_methods_as_percent_of_their_mean": 9.8, "resistivity_that_one_such_boundary_across_a_line_every_10_nm_would_add_uOhm_cm": {"r²SCAN": 9.55, "PBEsol": 9.16, "LAK": 10.1}, "the_clean_boundary": {"r²SCAN_energy_J_m2": 2.03, "specific_resistance_fOhm_m2": {"r²SCAN": 0.945, "PBEsol": 0.906, "LAK": 0.999}}, "added_resistance": {"fOhm_m2": {"r²SCAN": 0.011, "PBEsol": 0.01, "LAK": 0.012}, "as_percent_of_the_clean": {"r²SCAN": 1.1, "PBEsol": 1.1, "LAK": 1.2}, "agreement": "It's within our margin of 1.5% in every method.", "fOhm_m2_on_every_other_k_point": {"r²SCAN": 0.012, "PBEsol": 0.011, "LAK": 0.013}}, "the_boundary": {"about": "In r²SCAN, against the perfect crystal with as many atoms. An atom is disturbed if its dozen or so nearest neighbours lie, as a root mean square, over 0.27 Å from their places on either side. Those counts, the distances and the holes are of the host's atoms alone. A guest's neighbours reach to 1.25 times its shortest bond to another element, allowing for the atoms' sizes.", "guests": [{"height_over_the_boundary's_plane_A": 0.3, "neighbours_A": [["Mo", 1.93], ["Mo", 1.99], ["Mo", 2.06], ["Mo", 2.08]], "Voronoi_volume_A3": 11.6, "Bader_charge_e": -0.48}], "the_guest_in_the_bulk": {"sort": "an added atom", "neighbours_A": [["Mo", 1.83], ["Mo", 1.83], ["Mo", 1.83], ["Mo", 1.84]], "Voronoi_volume_A3": 8.8, "Bader_charge_e": -0.56}, "farthest_that_a_host_atom_moved_A": 0.07, "with_the_guests": {"repeat's_area_A2": 148.9, "excess_volume_A3_per_A2": 0.24, "disturbed_atoms_per_nm2": 31.6, "thickness_of_their_layer_A": 5.3, "change_in_pairs_within_3.8_A_per_nm2": {"Mo–Mo": -8.1}, "shortest_distances_A": {"Mo–Mo": {"here": 2.39, "in_the_bulk": 2.73}}, "roomiest_hole's_distance_to_its_atoms_A": {"here": 2.26, "in_the_bulk": 1.76}}, "clean": {"repeat's_area_A2": 148.9, "excess_volume_A3_per_A2": 0.23, "disturbed_atoms_per_nm2": 31.6, "thickness_of_their_layer_A": 5.2, "change_in_pairs_within_3.8_A_per_nm2": {"Mo–Mo": -7.4}, "shortest_distances_A": {"Mo–Mo": {"here": 2.39, "in_the_bulk": 2.73}}, "roomiest_hole's_distance_to_its_atoms_A": {"here": 2.23, "in_the_bulk": 1.76}}}, "structure": {"repeat_in_the_plane_A": [[9.4523, 0.0, 0.0], [-3.1508, 15.7539, 0.0]], "lower_crystal": {"fills_the_heights_below_A": -0.158, "vectors_A": [[-3.1508, 0.0, 0.0], [0.0, -15.7539, 0.0], [1.5754, -2.2055, 0.3151]], "atoms_A": [["Mo", 4.726, 7.877, 0.0]]}, "atoms_between_A": [["Mo", 4.726, 7.878, -0.004], ["Mo", -1.575, 7.877, 0.0], ["Mo", 1.576, 7.876, 0.004], ["Mo", 6.328, 5.671, 0.303], ["Mo", 3.179, 5.676, 0.303], ["Mo", 0.031, 5.671, 0.31], ["Mo", 1.615, 3.466, 0.61], ["Mo", 4.763, 3.465, 0.613], ["Mo", 7.914, 3.463, 0.618], ["Mo", 3.171, 1.252, 0.93], ["Mo", 0.014, 1.251, 0.933], ["Mo", 6.312, 1.251, 0.932], ["Mo", -1.594, 14.808, 1.268], ["Mo", 4.701, 14.809, 1.274], ["Mo", 1.553, 14.809, 1.284], ["Mo", 6.254, 12.62, 1.586], ["Mo", -0.044, 12.622, 1.589], ["Mo", 3.102, 12.615, 1.6], ["Mo", -1.622, 10.403, 1.887], ["Mo", 4.682, 10.407, 1.901], ["Mo", 1.536, 10.406, 1.908], ["Mo", 0.004, 8.178, 2.202], ["Mo", 6.286, 8.178, 2.204], ["Mo", 3.151, 8.18, 2.218], ["Mo", 7.921, 5.98, 2.525], ["Mo", 4.766, 5.989, 2.528], ["Mo", 1.618, 5.975, 2.535], ["Mo", 3.214, 3.804, 2.8], ["Mo", 6.364, 3.803, 2.803], ["Mo", 0.061, 3.797, 2.807], ["Mo", 1.621, 1.563, 3.088], ["Mo", 4.771, 1.563, 3.112], ["Mo", 7.907, 1.554, 3.115], ["Mo", 6.252, 15.107, 3.494], ["Mo", -0.043, 15.105, 3.521], ["Mo", 3.092, 15.108, 3.53], ["Mo", -1.659, 12.946, 3.795], ["Mo", 4.639, 12.961, 3.811], ["Mo", 1.488, 12.973, 3.837], ["Mo", -0.086, 10.755, 4.055], ["Mo", 6.209, 10.748, 4.066], ["Mo", 3.065, 10.724, 4.089], ["Mo", -1.609, 8.472, 4.337], ["Mo", 1.607, 8.458, 4.398], ["Mo", 4.704, 8.487, 4.42], ["Mo", 6.397, 6.25, 4.776], ["Mo", 3.24, 6.269, 4.786], ["Mo", 0.091, 6.24, 4.813], ["Mo", 4.868, 4.122, 5.011], ["Mo", 1.72, 4.093, 5.029], ["Mo", 8.02, 4.106, 5.03], ["Mo", 0.137, 1.878, 5.163], ["Mo", 3.282, 1.889, 5.176], ["Mo", 6.413, 1.895, 5.2], ["Mo", -1.738, 15.406, 5.729], ["Mo", 4.504, 15.368, 5.856], ["Mo", 1.375, 15.387, 6.038], ["Mo", 6.101, 13.317, 6.106], ["Mo", 2.9, 13.229, 6.116], ["Mo", -0.241, 13.254, 6.137], ["Mo", 1.386, 11.018, 6.204], ["Mo", -1.785, 11.067, 6.209], ["Mo", 4.553, 11.105, 6.215], ["Mo", -0.106, 8.784, 6.312], ["Mo", 6.259, 8.749, 6.449], ["Mo", 3.165, 8.767, 6.601], ["Mo", 4.973, 6.558, 7.132], ["Mo", -1.325, 6.578, 7.21], ["Mo", 8.219, 1.884, 7.215], ["Mo", 3.474, 4.262, 7.226], ["Mo", 1.797, 6.375, 7.241], ["Mo", 0.29, 4.162, 7.255], ["Mo", 1.984, 1.887, 7.265], ["Mo", 6.654, 4.394, 7.294], ["Mo", 5.127, 2.158, 7.331], ["H", 3.403, 7.273, 8.005], ["Mo", 1.064, 8.797, 8.393], ["Mo", -1.61, 9.448, 8.432], ["Mo", 5.212, 10.145, 8.459], ["Mo", 2.637, 11.028, 8.46], ["Mo", 4.19, 13.204, 8.499], ["Mo", -0.053, 11.673, 8.5], ["Mo", 6.773, 12.374, 8.506], ["Mo", 1.483, 13.893, 8.588], ["Mo", -1.158, 14.67, 8.59], ["Mo", 5.675, 15.387, 8.729], ["Mo", 6.166, 0.294, 8.936], ["Mo", 3.474, 1.004, 9.208], ["Mo", 0.712, 1.9, 9.397], ["Mo", 7.558, 2.698, 9.451], ["Mo", 2.282, 4.091, 9.542], ["Mo", 4.939, 3.367, 9.565], ["Mo", -0.326, 4.905, 9.656], ["Mo", 6.505, 5.601, 9.71], ["Mo", 3.935, 6.274, 9.746], ["Mo", 1.369, 6.958, 10.112], ["Mo", -1.219, 7.708, 10.199], ["Mo", 5.616, 8.409, 10.242], ["Mo", 3.052, 9.205, 10.42], ["Mo", 0.426, 9.999, 10.589], ["Mo", 7.251, 10.704, 10.64], ["Mo", 4.633, 11.441, 10.681], ["Mo", 2.003, 12.204, 10.754], ["Mo", -0.651, 12.924, 10.803], ["Mo", 6.182, 13.658, 10.864], ["Mo", 3.549, 14.382, 10.966], ["Mo", 0.892, 15.077, 11.095], ["Mo", 1.387, 0.059, 11.232], ["Mo", 8.186, 0.793, 11.341], ["Mo", 5.559, 1.523, 11.459], ["Mo", 2.913, 2.261, 11.592], ["Mo", 0.28, 3.023, 11.708], ["Mo", 7.105, 3.756, 11.795], ["Mo", 4.469, 4.495, 11.867], ["Mo", 1.869, 5.208, 11.997], ["Mo", -0.762, 5.946, 12.124], ["Mo", 6.082, 6.673, 12.201], ["Mo", 3.488, 7.42, 12.325], ["Mo", 0.872, 8.162, 12.48], ["Mo", -1.75, 8.903, 12.572], ["Mo", 5.111, 9.636, 12.67], ["Mo", 2.51, 10.386, 12.772], ["Mo", -0.13, 11.141, 12.879], ["Mo", 6.69, 11.877, 12.959], ["Mo", 4.07, 12.602, 13.042], ["Mo", 1.432, 13.33, 13.14], ["Mo", -1.209, 14.068, 13.236], ["Mo", 5.605, 14.79, 13.338], ["Mo", 2.966, 15.514, 13.446], ["Mo", 3.484, 0.494, 13.56], ["Mo", 0.838, 1.223, 13.668], ["Mo", 7.654, 1.956, 13.776], ["Mo", 5.029, 2.692, 13.884], ["Mo", 2.407, 3.429, 13.988], ["Mo", -0.225, 4.166, 14.096], ["Mo", 6.599, 4.901, 14.201], ["Mo", 3.992, 5.638, 14.302], ["Mo", 1.38, 6.374, 14.424], ["Mo", -1.244, 7.111, 14.533], ["Mo", 5.594, 7.854, 14.638], ["Mo", 2.991, 8.595, 14.75], ["Mo", 0.37, 9.338, 14.86], ["Mo", 7.195, 10.076, 14.966], ["Mo", 4.579, 10.816, 15.066], ["Mo", 1.958, 11.552, 15.17], ["Mo", -0.673, 12.286, 15.27], ["Mo", 6.148, 13.018, 15.37], ["Mo", 3.514, 13.749, 15.47], ["Mo", 0.88, 14.478, 15.574], ["Mo", -1.757, 15.206, 15.68]], "upper_crystal": {"fills_the_heights_above_A": 15.733, "vectors_A": [[-9.4523, 0.0, 0.0], [3.1508, -15.7539, 0.0], [-2.6256, 0.7352, 0.105]], "atoms_A": [["Mo", 1.393, -0.548, 15.68]]}}, "run_times": ["relaxations of the guest in the boundary's holes, on the learned potential PET-MAD (296 atoms): 1,130 s on 32 vCPUs (AMD EPYC).", "r²SCAN relaxation of the boundary with its guest, in our DFT code (296 atoms): 575 s on 32 vCPUs (Intel Xeon).", "r²SCAN single points of the grains' perfect crystals, in our DFT code, 2 runs (1 atoms): 7 to 11 s each on one H200.", "r²SCAN relaxation of the clean boundary, in our DFT code (294 atoms): 13 s on one H200.", "relaxations of the guest in the perfect crystal's holes, on the learned potential PET-MAD (145 atoms): 51 s on 32 vCPUs (Intel Xeon).", "r²SCAN relaxation of the guest in the perfect crystal, in our DFT code, 2 runs (144 to 145 atoms): 21 to 32 s each on one H200.", "r²SCAN single point of the perfect supercell, in our DFT code, 2 runs (144 atoms): 8 to 79 s each on one H200.", "r²SCAN single point of the guest in the perfect crystal, in our DFT code (145 atoms): 84 s on one H200.", "PBEsol relaxation of the bulk, in our DFT code (1 atoms): 7 s on 16 vCPUs (AMD EPYC).", "PBEsol single point of the guest in the perfect crystal, in our DFT code (145 atoms): 65 s on one H200.", "PBEsol single point of the perfect supercell, in our DFT code (144 atoms): 38 s on one H200.", "RPBE relaxation of the bulk, in our DFT code (1 atoms): 9 s on 16 vCPUs (AMD EPYC).", "RPBE single point of the guest in the perfect crystal, in our DFT code (145 atoms): 60 s on one H200.", "RPBE single point of the perfect supercell, in our DFT code (144 atoms): 38 s on one H200.", "r²SCAN single point of the bicrystal with its guests, in our DFT code (296 atoms): 171 s on one H100.", "PBEsol single point of the bicrystal with its guests, in our DFT code (296 atoms): 90 s on one H100.", "PBEsol single points of the grains' perfect crystals, in our DFT code (1 atoms): 12 s on one H200.", "RPBE single point of the bicrystal with its guests, in our DFT code (296 atoms): 107 s on one H100.", "RPBE single points of the grains' perfect crystals, in our DFT code (1 atoms): 12 s on one H200.", "r²SCAN single point of the bicrystal, in our DFT code (294 atoms): 154 s on one H200.", "PBEsol single point of the bicrystal, in our DFT code (294 atoms): 83 s on one H200.", "RPBE single point of the bicrystal, in our DFT code (294 atoms): 97 s on one H100.", "r²SCAN transmission in our DFT code (437 atoms): 933 s on one H100.", "PBEsol transmission in our DFT code (437 atoms): 810 s on one H100.", "LAK transmission in our DFT code (437 atoms): 1,032 s on one H100.", "r²SCAN transmission in our DFT code (436 atoms): 521 s on one H200.", "PBEsol transmission in our DFT code (436 atoms): 451 s on one H200.", "LAK transmission in our DFT code (436 atoms): 591 s on one H200.", "r²SCAN relaxation of the boundary with its guests taken out again, in our DFT code (294 atoms): 1,328 s on 32 vCPUs (AMD EPYC 9755)."]}